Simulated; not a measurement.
{"material": "amorphous SiO₂/largely crystalline HfO₂ with an oxide layer of 75% Pb and 25% Sm", "family": "dipole layers between amorphous silica and largely crystalline hafnia", "design": {"dopant": "Pb", "codopant": "Sm", "share": 25}, "added_cations_1e14_per_cm2": {"Pb": 5.44, "Sm": 1.81}, "method": "Learned potentials made this structure. NEP89 quenched the two films, and PET-MAD relaxed them, and then, with every mass set to 25 u, melted the middle of the stack at 5000 K, held it at 3200 K for 4.5 ps, cooled it to 1400 K in 9 ps and then to 100 K, and relaxed it. r²SCAN in our DFT code at 500 eV (PAW, Γ point, dipole correction) then relaxed it for up to 12 steps, towards 0.12 eV/Å. Atoms tagged 0 stayed where the potentials put them, and those tagged 2 moved as one body. The undoped stacks' and crystalline oxides' values were calculated beforehand in our DFT code, with the same PAW files. A threshold shift is the vacuum step of a blank, which is the same stack with a layer of HfO₂, less this stack's. The learned potential is poor for open 4f shells, so it melted Y in place of Sm, and only the DFT relaxation tells the two apart. There Sm is trivalent, with its 4f electrons held in the core, so their levels are left out of the gap.", "check_against_measurements": "This method missed its check: for six elements, differences between mean shifts were 0.32 V off, where 0.25 was allowed and predicting no change gives 0.44. That supports a large change's direction, and not its size. The other quantities are unchecked. No measured shift was compared for Pb. No measured shift was compared for Sm.", "limits": "There is no silicon channel, gate metal or fixed charge, and the layer was put at the interface by hand. The potentials have no explicit long-range electrostatics. PET-MAD's energies favour large dipoles more than r²SCAN's do, so it probably exaggerates differences between layers. The slab's free faces can set its gap. The melt's height is fixed by an assumed volume for each oxide, which the added thickness mostly repeats.", "note": "This is one small glass. Its step scatters from glass to glass by 0.6 to 1.2 V, depending on the layer, so only the mean of many is a prediction. A state's shares are as our DFT code divides it among the atoms, and another division would give other shares.", "caution": "Some of these results are doubtful; see the notes after them.", "zero_of_the_shifts": "The blank only adds HfO₂ to HfO₂, which should shift nothing, yet its vacuum step lies 0.26 ± 0.05 V from that of the stack with no layer, for an unknown cause. So the zero of these shifts is unsure by about that much, and those from the blank were mostly more negative than the measured ones.", "threshold_shift_of_all_cells_V": {"mean": -0.701, "standard_error": 0.072, "cells": 126, "mean_from_the_stack_with_no_layer": -0.436}, "r2SCAN": {"vacuum_step_hafnia_less_silica_eV": -0.658, "slab_gap_eV": 2.725, "highest_filled_state_shares": {"O": 0.95, "Si": 0.0, "Hf": 0.04, "Sm": 0.01, "Pb": 0.0}, "lowest_empty_state_shares": {"O": 0.31, "Si": 0.02, "Hf": 0.0, "Sm": 0.0, "Pb": 0.67}, "threshold_shift_V": -0.711, "largest_force_left_eV_per_angstrom": 0.118, "dopants": {"Pb": {"effective_coordination_number": 2.96, "oxygen_bond_angstrom": 2.29, "share_of_its_oxygens_on_Si": 0.75, "share_of_its_oxygens_on_Hf": 0.44}, "Sm": {"effective_coordination_number": 5.44, "oxygen_bond_angstrom": 2.341, "share_of_its_oxygens_on_Si": 0.18, "share_of_its_oxygens_on_Hf": 0.91}}, "Si_O_Si_bridges": 40, "oxygens_on_one_Si": 16, "O_O_bonds": 0}, "structure_from_the_learned_potentials": {"cell_angstrom": [10.5, 10.5, 30.0], "elements": "O O Si O O O O Si Si O O Si O O O Si O O Si Si Si O O Si O O O Si O O Si Si O O O O O Si Si O O O Si Si O O Si O O Si O O O O O O O O O Si O Si Si O O O O Si Si O O Si Hf O O O Hf Hf O O O Hf O Hf O Hf Hf O O Hf Hf O O O O Hf O O O O Hf Hf O Hf Hf O O O O O O O O O Hf Hf Hf Hf O O O O O Hf O O Hf O O O O Hf O O O Hf Hf O O O Hf O O O Sm O O O O O Sm Pb Pb Pb Pb O O Pb O Pb O", "tags": "10001011101011000110110111110011001110110101000100010101111001010000100011221212111121222222212221121212211211221112122212211111111212221122122111111111111111111", "positions_angstrom": [[8.039, 2.78, 13.006], [0.514, 7.755, 8.205], [7.578, 5.099, 6.244], [5.448, 2.96, 7.598], [6.504, 8.99, 14.675], [6.96, 9.418, 6.027], [2.275, 5.286, 16.451], [8.632, 6.06, 14.124], [3.473, 10.488, 9.673], [1.35, 4.02, 5.66], [8.928, 7.599, 14.665], [0.034, 3.964, 6.644], [2.775, 0.3, 11.068], [8.925, 9.842, 15.62], [3.249, 5.728, 5.89], [6.077, 6.374, 8.498], [7.47, 6.648, 5.67], [10.022, 6.085, 10.092], [7.875, 0.718, 9.464], [3.808, 7.034, 6.654], [6.985, 2.296, 11.903], [5.773, 3.402, 12.039], [5.039, 7.69, 5.825], [1.306, 10.469, 17.881], [1.314, 6.487, 11.993], [7.851, 9.965, 10.478], [7.562, 2.075, 10.349], [4.286, 3.817, 11.519], [6.71, 7.757, 7.931], [0.316, 5.029, 7.835], [7.129, 9.868, 11.932], [3.765, 4.613, 16.547], [4.504, 6.445, 8.028], [2.979, 3.756, 7.731], [1.534, 0.22, 19.495], [4.011, 3.769, 17.864], [9.162, 6.138, 12.582], [4.164, 3.02, 8.555], [10.402, 5.686, 11.645], [8.337, 9.554, 12.959], [4.05, 3.232, 5.407], [2.062, 6.072, 9.571], [5.555, 2.891, 5.992], [8.076, 9.05, 14.49], [9.461, 0.794, 8.838], [3.743, 1.508, 8.964], [9.966, 0.881, 7.308], [4.779, 9.486, 9.723], [0.534, 10.145, 6.996], [2.902, 4.169, 6.14], [2.411, 9.718, 8.735], [5.888, 6.803, 10.073], [6.595, 4.036, 5.48], [3.194, 2.814, 12.137], [0.008, 2.388, 7.032], [7.537, 7.526, 16.831], [6.414, 0.795, 12.263], [3.712, 5.317, 11.755], [3.585, 7.713, 11.118], [0.559, 6.25, 8.846], [9.084, 4.483, 6.078], [5.072, 8.146, 10.615], [1.488, 8.949, 7.65], [4.444, 3.824, 9.894], [8.576, 0.774, 6.498], [6.12, 1.372, 5.817], [6.996, 5.216, 7.779], [7.029, 0.372, 6.753], [2.66, 6.375, 11.08], [2.605, 8.134, 6.764], [6.599, 0.377, 8.377], [6.583, 7.89, 6.306], [10.415, 3.816, 20.578], [5.35, 9.449, 20.608], [6.519, 5.558, 24.585], [1.6, 0.31, 22.779], [6.698, 0.189, 19.632], [2.711, 9.057, 23.061], [6.607, 2.234, 20.1], [9.377, 3.809, 22.58], [2.866, 8.785, 20.951], [2.789, 7.426, 16.94], [9.149, 3.869, 19.078], [7.125, 4.124, 19.632], [4.077, 2.06, 24.549], [4.779, 10.108, 16.96], [0.125, 0.307, 24.166], [4.13, 0.311, 22.585], [9.326, 2.06, 24.54], [2.714, 2.06, 23.07], [7.961, 5.558, 23.057], [9.324, 5.563, 24.536], [6.521, 9.053, 24.585], [0.021, 1.926, 21.005], [1.268, 2.058, 24.593], [5.376, 0.304, 24.17], [4.128, 3.807, 22.586], [5.429, 5.312, 19.949], [2.572, 9.571, 17.386], [6.846, 3.806, 22.778], [1.526, 7.224, 20.486], [5.374, 7.305, 24.163], [1.855, 6.82, 18.625], [5.375, 3.806, 24.171], [7.963, 2.057, 23.063], [2.971, 5.844, 20.987], [10.357, 9.662, 17.882], [1.597, 3.808, 22.78], [0.78, 7.39, 16.351], [4.402, 7.638, 18.559], [9.375, 7.307, 22.574], [6.847, 0.306, 22.776], [4.518, 0.613, 18.792], [4.637, 6.033, 16.496], [9.508, 8.151, 16.814], [0.122, 3.808, 24.168], [4.944, 7.42, 20.48], [2.711, 5.56, 23.063], [1.267, 5.56, 24.587], [9.379, 0.312, 22.578], [6.848, 7.398, 19.616], [4.125, 7.305, 22.579], [6.52, 2.054, 24.589], [3.489, 0.189, 20.387], [8.682, 0.724, 19.236], [8.01, 5.45, 20.968], [10.033, 0.08, 20.503], [3.041, 2.019, 20.983], [0.154, 4.101, 11.88], [4.74, 1.019, 15.687], [4.152, 8.492, 15.866], [0.122, 7.307, 24.16], [8.141, 9.292, 20.893], [1.594, 7.308, 22.768], [4.077, 9.056, 24.535], [7.961, 9.057, 23.055], [6.203, 6.607, 17.815], [6.629, 10.125, 17.76], [6.845, 7.307, 22.768], [1.269, 9.055, 24.585], [8.836, 7.296, 20.359], [9.326, 9.058, 24.531], [4.076, 5.56, 24.541], [0.057, 8.594, 20.551], [0.437, 5.308, 17.786], [9.48, 6.933, 18.477], [9.435, 4.915, 14.965], [4.223, 3.84, 15.171], [6.926, 4.73, 17.72], [1.411, 4.033, 19.295], [3.556, 3.924, 19.969], [9.151, 1.238, 17.049], [5.149, 7.358, 14.122], [6.635, 3.765, 15.308], [1.617, 2.152, 10.72], [6.004, 8.673, 11.86], [7.036, 5.763, 14.272], [10.077, 3.093, 13.759], [0.975, 1.284, 17.006], [3.104, 1.934, 14.673], [0.053, 5.913, 20.723]]}, "structure_after_r2SCAN": {"cell_angstrom": [10.5, 10.5, 30.0], "elements": "O O Si O O O O Si Si O O Si O O O Si O O Si Si Si O O Si O O O Si O O Si Si O O O O O Si Si O O O Si Si O O Si O O Si O O O O O O O O O Si O Si Si O O O O Si Si O O Si Hf O O O Hf Hf O O O Hf O Hf O Hf Hf O O Hf Hf O O O O Hf O O O O Hf Hf O Hf Hf O O O O O O O O O Hf Hf Hf Hf O O O O O Hf O O Hf O O O O Hf O O O Hf Hf O O O Hf O O O Sm O O O O O Sm Pb Pb Pb Pb O O Pb O Pb O", "tags": "10001011101011000110110111110011001110110101000100010101111001010000100011221212111121222222212221121212211211221112122212211111111212221122122111111111111111111", "positions_angstrom": [[8.074, 2.782, 12.931], [0.514, 7.755, 8.205], [7.578, 5.099, 6.244], [5.448, 2.96, 7.598], [6.474, 8.94, 14.638], [6.96, 9.418, 6.027], [2.266, 5.206, 16.269], [8.618, 6.005, 14.119], [3.52, 10.458, 9.648], [1.35, 4.02, 5.66], [8.893, 7.56, 14.622], [0.034, 3.964, 6.644], [2.892, 0.218, 11.082], [8.878, 9.795, 15.617], [3.249, 5.728, 5.89], [6.077, 6.374, 8.498], [7.47, 6.648, 5.67], [10.007, 6.091, 10.077], [7.875, 0.726, 9.458], [3.808, 7.034, 6.654], [6.978, 2.309, 11.871], [5.754, 3.393, 12.024], [5.039, 7.69, 5.825], [1.303, 10.368, 17.837], [1.286, 6.525, 11.972], [7.866, 9.985, 10.481], [7.534, 2.091, 10.308], [4.26, 3.791, 11.505], [6.71, 7.757, 7.931], [0.316, 5.029, 7.835], [7.122, 9.878, 11.924], [3.747, 4.523, 16.385], [4.504, 6.445, 8.028], [2.979, 3.756, 7.731], [1.521, 0.1, 19.451], [3.94, 3.61, 17.663], [9.146, 6.082, 12.574], [4.164, 3.02, 8.555], [10.396, 5.686, 11.627], [8.321, 9.561, 12.96], [4.05, 3.232, 5.407], [2.055, 6.07, 9.564], [5.555, 2.891, 5.992], [8.045, 9.012, 14.473], [9.461, 0.794, 8.838], [3.743, 1.508, 8.964], [9.966, 0.881, 7.308], [4.801, 9.426, 9.647], [0.534, 10.145, 6.996], [2.902, 4.169, 6.14], [2.411, 9.718, 8.735], [5.902, 6.778, 10.073], [6.595, 4.036, 5.48], [3.188, 2.752, 12.082], [0.008, 2.388, 7.032], [7.516, 7.386, 16.776], [6.408, 0.807, 12.239], [3.647, 5.275, 11.758], [3.597, 7.683, 11.1], [0.559, 6.25, 8.846], [9.084, 4.483, 6.078], [5.08, 8.124, 10.601], [1.488, 8.949, 7.65], [4.451, 3.833, 9.883], [8.576, 0.774, 6.498], [6.12, 1.372, 5.817], [6.996, 5.216, 7.779], [7.029, 0.372, 6.753], [2.64, 6.367, 11.08], [2.605, 8.134, 6.764], [6.599, 0.377, 8.377], [6.583, 7.89, 6.306], [10.366, 3.697, 20.513], [5.338, 9.325, 20.561], [6.516, 5.43, 24.53], [1.597, 0.182, 22.724], [6.681, 0.06, 19.581], [2.708, 8.928, 23.006], [6.573, 2.134, 20.03], [9.374, 3.68, 22.525], [2.869, 8.63, 20.878], [2.74, 7.307, 16.872], [9.118, 3.729, 18.991], [7.115, 4.001, 19.555], [4.074, 1.932, 24.494], [4.755, 9.97, 16.94], [0.122, 0.178, 24.111], [4.127, 0.182, 22.53], [9.323, 1.931, 24.485], [2.711, 1.931, 23.015], [7.958, 5.429, 23.002], [9.321, 5.434, 24.481], [6.518, 8.924, 24.53], [-0.01, 1.806, 20.934], [1.265, 1.93, 24.538], [5.373, 0.176, 24.115], [4.125, 3.678, 22.531], [5.438, 5.218, 19.795], [2.549, 9.438, 17.36], [6.844, 3.677, 22.723], [1.509, 7.084, 20.399], [5.372, 7.176, 24.108], [1.849, 6.649, 18.542], [5.372, 3.677, 24.116], [7.96, 1.928, 23.008], [2.988, 5.744, 20.915], [10.336, 9.599, 17.836], [1.595, 3.679, 22.725], [0.729, 7.32, 16.293], [4.393, 7.548, 18.486], [9.372, 7.178, 22.519], [6.844, 0.178, 22.721], [4.502, 0.499, 18.759], [4.643, 5.919, 16.424], [9.472, 8.079, 16.78], [0.12, 3.679, 24.114], [4.904, 7.315, 20.424], [2.708, 5.431, 23.008], [1.264, 5.432, 24.532], [9.376, 0.183, 22.523], [6.836, 7.29, 19.568], [4.122, 7.177, 22.524], [6.517, 1.926, 24.534], [3.473, 0.048, 20.346], [8.652, 0.608, 19.179], [8.004, 5.307, 20.898], [10.013, -0.045, 20.446], [3.019, 1.862, 20.948], [0.199, 4.114, 11.836], [4.695, 0.922, 15.711], [4.115, 8.382, 15.802], [0.119, 7.179, 24.106], [8.134, 9.181, 20.834], [1.591, 7.18, 22.714], [4.074, 8.927, 24.48], [7.958, 8.928, 23.0], [6.183, 6.479, 17.779], [6.601, 9.967, 17.728], [6.842, 7.178, 22.713], [1.266, 8.926, 24.53], [8.816, 7.179, 20.313], [9.324, 8.93, 24.476], [4.073, 5.432, 24.486], [0.055, 8.472, 20.5], [0.338, 5.131, 17.621], [9.469, 6.86, 18.435], [9.476, 4.902, 14.973], [4.239, 3.76, 15.015], [6.919, 4.595, 17.626], [1.355, 3.897, 19.232], [3.547, 3.761, 19.855], [9.177, 1.192, 17.029], [5.158, 7.27, 14.109], [6.629, 3.652, 15.317], [1.603, 1.971, 10.798], [6.002, 8.685, 11.829], [7.042, 5.653, 14.262], [10.102, 3.102, 13.706], [1.021, 1.186, 16.948], [3.074, 1.833, 14.702], [0.042, 5.784, 20.678]]}, "notes_on_the_results": {"known_limit": "Where our DFT code holds a lanthanide's 4f shell in the core, it uses pslibrary's PAW files with an added f projector. That projector was set by agreement with VASP, so a repeat in VASP isn't wholly independent. "}, "run_times": ["melt and quench of 2 cells with the learned potential PET-MAD, 64 runs (161 atoms): 2,015 to 6,331 s each on 4 vCPUs (AMD EPYC, Intel Xeon).", "r²SCAN relaxation in our DFT code, 127 runs (161 atoms): 126 to 974 s each on 16 vCPUs (AMD EPYC, Intel Xeon).", "HSE06 single point in our DFT code, 4 runs (161 atoms): 677 to 1,255 s each on 16 vCPUs (AMD EPYC, Intel Xeon)."]}